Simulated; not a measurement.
{"formula": "CuZn2InSe4", "space_group": "I-42m", "property": "large polarons", "method": {"name": "r²SCAN, by Fröhlich's model and Feynman's solution of it, from the band masses, the Born charges and the vibrations at Γ", "program": "dft", "known_error": "In our tests on six simple semiconductors and halides, the electrons' coupling lay within 20% of the value that follows from measurements in five (listed by Devreese, arXiv:cond-mat/0004497) and was half of it in CuCl (whose measured phonon we took from memory), and holes, edges of d or f bands and compounds of Pb, Bi or Po weren't tested."}, "notes": ["Spin–orbit coupling is left out. Where an edge is made of the levels of In or Se, other than s levels, it can change that carrier's mass severalfold, and the other values change with the mass.", "Masses are in electron masses, at the polar phonons' energy from each band edge, and α is the Fröhlich coupling. The model leaves out short-range forces, which can trap a carrier whatever its α.", "The remaining notes are on the crystal's structure and ground state.", "r²SCAN puts Cu's and Ag's filled d levels too high, so such a compound's gap is typically 0.6 to 1.1 eV too narrow, and can close."], "caution": "Some of these results are doubtful; see the notes after them.", "values": {"electron_frohlich_coupling": 0.218, "electron_polaron_binding_meV": 6.0, "electron_polaron_mass_m_e": 0.094, "hole_frohlich_coupling": 0.586, "hole_polaron_binding_meV": 16, "hole_polaron_mass_m_e": 0.8, "mean_longitudinal_polar_phonon_meV": 27}, "structure": {"cell": {"a": 5.734, "c": 11.498}, "sites": [["Cu", "2a", 0, 0, 0], ["Zn", "4d", 0, 0.5, 0.25], ["In", "2b", 0, 0, 0.5], ["Se", "8i", 0.2356, 0.2356, 0.1284]], "relaxed_in": "r²SCAN", "starting_structure": "a calculated one from the Materials Project"}, "ground_state": {"method": "r²SCAN", "program": "dft", "energy_above_hull_meV_per_atom": 5, "magnetic_order": "none"}, "notes_on_the_results": {"notes": ["ε∞ is 8.13 and ε₀ is 11.1, and 1/ε∞ − 1/ε₀, as a mean over directions, is 0.0330. The longitudinal polar modes that screen most lie at about 28 meV.", "Electrons, at Γ: the conductivity mass is 0.090, and α uses ⟨√m⟩² = 0.087. Summed over the polar modes, α is 0.22, and with a mean phonon of 27 meV the length √(ħ/2mω) is 39.9 Å. The polaron is bound by 6.0 meV, and its mass is 0.094.", "Holes, at Γ: the conductivity mass is 0.71, and α uses ⟨√m⟩² = 0.63, over 2 bands. Summed over the polar modes, α is 0.59, and with a mean phonon of 27 meV the length √(ħ/2mω) is 14.8 Å. The polaron is bound by 16.2 meV, and its mass is 0.80. With the band's anisotropy, the coupling adds to the polaron's mass, to first order, as α = 0.72 would in a round band. By direction and band, the masses run from about 0.086 to 4.8 or more, so one mass stands for them only roughly.", "Each band within 0.12 eV of an edge is calculated out to 0.4 Å⁻¹ from it, and interpolated smoothly between the calculated directions. The conductivity mass is from the carriers' mean squared speed in those bands, by Boltzmann's weights. Their kT is set to two fifths of the phonons' energy, so that a parabolic band's current would be carried at that energy.", "For the coupling and the range of masses, a band is taken as a parabola in each direction, which understates α and the polaron's mass where it flattens further out. Where it doesn't reach the phonons' energy, the parabola is fitted where it comes nearest to that, and is rough. In the coupling, a split-off band counts by its Boltzmann factor at 300 K, or is left out if it's over 0.04 eV away and flat in some direction. A polaron's mass is the conductivity mass times the factor that Feynman's whole solution gives for the ellipsoid that best fits its band.", "With so narrow a calculated gap, ε∞ and a light band's mass can be far off, and the polarons' values with them."]}, "run_times": {"this_property": ["r²SCAN DFPT Γ-point phonons, permittivity and Born charges with their ground state (8 atoms, 200 k-points, 2,880-point non-uniform k-mesh for the field's response in a reduced basis): 23 min on 32 vCPUs (AMD EPYC).", "r²SCAN single point with band energies (8 atoms, 147 k-points, bands at 49 k-points): 25 s on 4 vCPUs (AMD EPYC).", "Together these used 12 vCPU-hours."]}}